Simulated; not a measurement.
{"formula": "Cs2ZrCl8", "space_group": "C2/m", "property": "band gap", "method": {"name": "HSE06, without phonons or spin–orbit coupling, but for the values that name the coupling", "program": "dft"}, "notes": ["Coordinates of k are in the reciprocal axes of the conventional cell."], "caution": "The crystal's structure or ground state is in some doubt; see the notes after the results.", "structure": {"cell": {"a": 16.668, "b": 7.099, "c": 8.647, "beta": 135.23}, "sites": [["Cs", "4i", 0.2649, 0, 0.7903], ["Zr", "2a", 0, 0, 0], ["Cl", "4i", 0.1661, 0, 0.0439], ["Cl", "4i", 0.4136, 0, 0.3763], ["Cl", "8j", 0.0878, 0.2445, 0.2815]], "relaxed_in": "r²SCAN+rVV10", "starting_structure": "a guess, made by putting other elements into a known structure and scaling its cell"}, "values": {"band_gap_eV": 4.11, "gap_type": "indirect", "valence_top_at": "zone-boundary point k = (1, 0, 0)", "conduction_bottom_at": "zone-boundary point k = (1, 0, −0.5)", "least_direct_gap_eV": 4.14, "least_direct_gap_at": "zone-boundary point k = (0, 0, 0.5)", "band_gap_with_spin_orbit_eV": 4.11}, "ground_state": {"method": "r²SCAN+rVV10", "program": "dft", "energy_above_hull_meV_per_atom": 50, "band_gap_eV": 3.06, "magnetic_order": "none"}, "notes_on_the_results": {"notes": ["Spin–orbit coupling doesn't change the gap in r²SCAN on this structure, and so is taken not to change HSE06's.", "The remaining notes are on the crystal's structure and ground state.", "The crystal's relaxation moved far from the starting structure."], "on_the_method": {"known_error": "In our tests on ten ionic halides to which it gave 4 to 6 eV, HSE06 was 1.1 to 2.6 eV narrower than the measured band gap."}}, "run_times": {"this_property": ["HSE06 single point with band energies (11 atoms, 16 k-points, bands at 6 k-points): 6 s on 16 vCPUs (AMD EPYC).", "r²SCAN single point, 2 runs (11 atoms): 6 s (30 k-points) and 15 s (120 k-points) on 4 vCPUs (Intel Xeon).", "r²SCAN single point with band energies, 2 runs (11 atoms, 30 k-points): 7 s (bands at 61 k-points) and 10 s (bands at 52 k-points) on 16 vCPUs (Intel Xeon).", "r²SCAN single point with band energies, 2 runs (11 atoms, 30 k-points, bands at 15 k-points): 15 to 16 s each on 4 vCPUs (Intel Xeon).", "r²SCAN+SOC single point with band energies (11 atoms, 30 k-points, with a search for the band edges over many further k-points): 14 s on 16 vCPUs (Intel Xeon).", "Together these used 13 vCPU-minutes.", "Of these, the runs added for a study of the band edges with spin–orbit coupling (methods run: r²SCAN, r²SCAN+SOC) used 12 vCPU-minutes.", "A calculation may also rest on runs that weren't added for it."]}}